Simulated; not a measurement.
{"formula": "Sc2PtSb", "space_group": "Amm2", "property": "Mössbauer parameters", "of": {"nucleus": "121Sb"}, "method": {"name": "r²SCAN", "program": "dft", "known_error": "In our tests its isomer shifts missed 16 measured ones by 0.5 mm/s on average, and its quadrupole couplings missed 83 measured ones of various elements, three of them Sb's, by 10% in the median."}, "notes": ["The parameters are for atoms at rest. Velocities are for the γ ray of 37.13 keV. The coupling is eQVzz, for the ground level's tabulated quadrupole moment Q of −543 mb (Stone, IAEA, INDC(NDS)-0833, 2021).", "The isomer shift is against InSb, from the density at the nucleus by a straight line that is fitted to the measured shifts of 16 sites. In our tests that line put InSb itself at +0.47 mm/s, and not at zero. How well it ranks similar crystals hasn't been tested.", "Spin–orbit coupling is left out, which can move the gradients at and beside Pt and Sb. In our tests it moved some heavy elements' by next to nothing, and Bi's in Bi₂Se₃ by over half."], "structure": {"cell": {"a": 4.092, "b": 3.901, "c": 10.649}, "sites": [["Sc", "2a", 0, 0, 0], ["Sc", "2b", 0.5, 0, 0.2928], ["Pt", "2a", 0, 0, 0.7529], ["Sb", "2b", 0.5, 0, 0.5715]], "relaxed_in": "r²SCAN", "starting_structure": "a calculated one from the Alexandria database"}, "values": {"sites": {"Sb": {"isomer_shift_mm_per_s": 1.84, "quadrupole_coupling_mm_per_s": 3.64, "Vzz_1e21_V_per_m2": -8.31, "asymmetry": 0.64, "Vzz_axis": "along b"}}}, "ground_state": {"method": "r²SCAN", "program": "dft", "energy_above_hull_meV_per_atom": 83, "magnetic_order": "none"}, "notes_on_the_results": {"notes": ["By Löwdin's projections, Sb's valence shell holds 1.57 s and 4.08 p electrons, of which the p orbital along the axis of Vzz holds 1.38 electrons, and the two across it 1.35 each on average. These counts move charge from anions to cations, so they compare only between sites with like neighbours, and to about 0.03 electron. In our tests an imbalance of under 0.2 electron followed the gradient poorly. In a few test crystals an s electron was worth about −19 mm/s of shift, and a p electron +1."]}, "run_times": {"this_property": ["r²SCAN single point with electric field gradients, 2 runs (4 atoms): 18 s (4,608 k-points) and 39 s (11,760 k-points) on 16 vCPUs (AMD EPYC).", "r²SCAN single point (4 atoms, 2,560 k-points): 61 s on 4 vCPUs (Intel Xeon).", "Together these used 19 vCPU-minutes."]}}